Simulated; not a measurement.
{"formula": "Hf5Si3", "space_group": "P6_3/mcm", "property": "phonon-limited electrical resistivity", "method": {"name": "Harmonic phonons and their coupling to the electrons by linear response in PBEsol, with spin–orbit coupling, and then the Boltzmann equation, whose result our own script scales to the converged plasma energy", "program": "dft", "known_error": "In our tests on 16 heavy metals it gave 0.6 to 1.3 times the measured resistivities, and typically 0.85 times."}, "notes": ["The mesh of phonons stands for a supercell 16 Å wide. The electrons' smearing of 0.4 eV, with which the phonons were calculated, can hide a weak charge-density wave. For the sums over the Fermi surface, the phonons and their coupling were interpolated onto a much denser mesh.", "The resistivity that is given without an axis is the inverse of the conductivity's mean over directions, the mean free path is a mean too, and the plasma energy a root mean square.", "In our tests on 19 superconductors, which were without spin–orbit coupling, λ in PBEsol missed the value inferred from experiment by a factor of 1.4 on average.", "It's in PBEsol since we don't run r²SCAN's linear response with spin–orbit coupling."], "caution": "Some of these results are doubtful; see the notes after them.", "values": {"resistivity_300K_microohm_cm": 41, "resistivity_by_axis_300K_microohm_cm": {"a": 54, "c": 27}, "resistivity_rise_300K_percent_per_K": 0.36, "resistivity_77K_microohm_cm": 6.8, "resistivity_of_8nm_wire_along_best_of_three_axes_300K_microohm_cm": 37, "current_weighted_mean_free_path_300K_nm": 6.1, "drude_lifetime_300K_fs": 15, "electronic_thermal_conductivity_by_wiedemann_franz_300K_W_per_m_K": 18, "plasma_energy_eV": 2.8, "plasma_energy_by_axis_eV": {"a": 2.5, "c": 3.4}, "root_mean_square_fermi_speed_1e6_m_per_s": 0.38, "states_of_both_spins_at_fermi_level_per_eV_per_atom": 0.39, "electron_phonon_coupling_lambda": 0.27, "transport_electron_phonon_coupling": 0.28, "phonon_energy_below_which_half_of_the_transport_coupling_lies_meV": 14, "phonon_energy_below_which_half_of_the_resistivity_at_77K_lies_meV": 13}, "structure": {"cell": {"a": 7.863, "c": 5.479}, "sites": [["Hf", "4d", "1/3", "2/3", 0], ["Hf", "6g", 0.2529, 0, 0.25], ["Si", "6g", 0.6096, 0, 0.25]], "relaxed_in": "r²SCAN", "starting_structure": "a calculated one from the Materials Project"}, "ground_state": {"method": "r²SCAN", "program": "dft", "energy_above_hull_meV_per_atom": 38, "magnetic_order": "none"}, "notes_on_the_results": {"notes": ["The values aren't for the structure given, but for the one to which it relaxes again in PBEsol without spin–orbit coupling, where its volume is 1.8% smaller.", "In μΩ cm, the resistivity is 1207 times the transport coupling, λ_tr, over the square of the plasma energy in eV, times 0.95 for how fully 300 K excites the phonons, and times 1.00 for the rest: the current favours the states that scatter least, and the bands change within kT of the Fermi level. The rise with temperature and the value at 77 K are by Ziman's formula, which at 77 K lay 10 to 80% above the full Boltzmann equation in our tests.", "The wire is a square one along c, the best of three directions at right angles, whose walls scatter every electron diffusely. Wires in other directions may differ: in our two tests on cubic metals, they gave up to 7% more in NiAl, and about twice as much in ReO₃.", "The mean free path isn't scaled to the converged plasma energy, and its convergence with the mesh for the Fermi surface wasn't checked. With an eighth of the points on the mesh for the Fermi surface, the resistivity comes out within 1%, and the wire's differs by under 1%. The full mesh's density of states is within 3% of the converged one. The phonons' own mesh wasn't refined. At q = (0, 0, 0.5) and q = (0.5, 0, 0.5) in the reciprocal axes of the cell that is given, where a distortion would double the primitive cell, the phonons are merely interpolated, so an instability there could be missed."]}, "run_times": {"this_property": ["PBEsol single point, 2 runs (16 atoms): 15 s (45 k-points) and 28 s (441 k-points) on 4 vCPUs (AMD EPYC).", "PBEsol relaxation (16 atoms, 175 k-points, 5 steps): 10 s on 16 vCPUs (AMD EPYC).", "PBEsol+SOC DFPT electron–phonon coupling with its ground state, Boltzmann resistivity and Eliashberg equations (16 atoms, 96 k-points, 12-point q-mesh, 2,592-point fine k- and q-mesh): 56 min on 60 vCPUs (AMD EPYC).", "Together these used 56 vCPU-hours."]}}